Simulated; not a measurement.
{"formula": "NbFeSn", "space_group": "F-43m", "property": "plasma frequency and Fermi velocity", "method": {"name": "r²SCAN", "program": "The DFT code and BoltzTraP2 26.3.1", "known_error": "In our tests on 28 metals, its plasma frequencies missed the measured ones by 13% in the median and were mostly too high, most of all in the magnets Fe and FeSn, at 1.7 and 2.6 times the measured."}, "notes": ["BoltzTraP2 interpolated the bands from 145 irreducible k-points. The sums over the Fermi surface are at 300 K, without spin–orbit coupling. The plasma frequency is Drude's, unscreened. All electrons are taken to have one mean free path λ, which isn't calculated. Correlations that make electrons heavier are left out.", "These are the figures of the magnetic order that is given, and can change much with that order.", "The remaining notes are on the crystal's structure and ground state.", "r²SCAN puts the magnetic metals Cr, Fe and Co too low in energy beside many of their compounds, so one that has been made can seem unstable, most of all where that element is among its competing phases.", "r²SCAN can give a metal moments that are too large, or that the real one lacks, and can choose the wrong order."], "caution": "The crystal's structure or ground state is in some doubt; see the notes after the results.", "values": {"plasma_frequency_eV": 3.41, "rms_fermi_velocity_1e5_m_per_s": 4.86, "resistivity_times_mean_free_path_1e-16_ohm_m2": 21.1, "spin_polarisation_of_current_percent": -100}, "structure": {"cell": {"a": 6.034}, "sites": [["Nb", "4a", 0, 0, 0], ["Fe", "4c", 0.25, 0.25, 0.25], ["Sn", "4b", 0.5, 0.5, 0.5]], "relaxed_in": "r²SCAN", "starting_structure": "a calculated one from the Open Quantum Materials Database"}, "ground_state": {"method": "r²SCAN", "program": "dft", "energy_above_hull_meV_per_atom": 86, "magnetic_order": "ferrimagnetic"}, "notes_on_the_results": {"notes": ["The mean plasma frequency is 0.01 eV for the majority spin and 3.41 eV for the minority spin, which add in squares. In these sums the two spins have 0.00 and 0.34 states per eV and atom. With one relaxation time, the current's spin polarisation is 100%, in favour of the minority spin.", "The remaining notes are on the crystal's structure and ground state.", "Learned potentials relaxed some other structures of this formula and put them higher, and DFT didn't calculate them, so one may still be lower."]}, "run_times": {"this_property": ["r²SCAN single point with band energies, 3 runs (3 atoms, 16×16×16 k-mesh, spin-polarised): from 22 s (bands at 56 k-points) to 30 s (bands at 320 k-points) on 4 vCPUs (AMD EPYC), summing to 75 s.", "BoltzTraP2, band interpolation and Boltzmann transport, 2 runs (3 atoms, 3 bands): 5 s (56 irreducible k-points) and 6 s (145 irreducible k-points) on 4 vCPUs (AMD EPYC).", "Together these used 5.7 vCPU-minutes."]}}